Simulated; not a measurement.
{"material": "amorphous Zn₄₉Ga₂₅Zr₂₀In₆ oxide", "nominal_atomic_percent": {"Ga": 10.62, "In": 2.55, "O": 57.54, "Zn": 20.81, "Zr": 8.49}, "how_its_cells_were_made": "The learned potential PET-MAD-S 1.6 cooled 6 melts of about 99 atoms (starting temperature 3000 to 4100 K) at 66 to 90 K/ps, with its pressure corrected to DFT's, to 45% of their starting temperature, and then to 300 K in a few ps. VASP, in r²SCAN+rVV10 without spin, then relaxed each glass's atoms and volume at 0 K. Springs kept the hot anions from pairing. So fast a quench leaves more disorder than a real glass has, and the composition may really crystallise or unmix.", "cell": "Number 6 of 6. One cell's values scatter about the glass's.", "atoms_in_the_cell": {"Ga": 10, "In": 2, "O": 56, "Zn": 20, "Zr": 9}, "structure": {"method": "A learned potential's quench, last relaxed in r²SCAN+rVV10 by our DFT code.", "cubic_cell_side_angstrom": 10.796, "positions_angstrom": {"Ga": [[10.36, 3.81, 4.84], [10.33, 7.66, 9.43], [5.87, 3.73, 0.87], [3.42, 2.76, 6.0], [5.94, 0.87, 7.01], [3.57, 0.19, 0.46], [2.23, 5.52, 5.49], [4.91, 5.99, 6.34], [9.88, 5.45, 7.36], [1.17, 1.79, 10.78]], "In": [[4.65, 7.84, 0.07], [1.94, 8.32, 4.0]], "O": [[3.77, 4.4, 5.19], [2.64, 1.42, 1.6], [3.82, 4.86, 9.1], [6.28, 0.11, 8.64], [10.77, 1.16, 1.37], [3.75, 7.99, 9.06], [10.26, 2.36, 6.02], [2.25, 3.07, 7.36], [4.44, 3.9, 2.0], [2.69, 0.99, 9.85], [8.45, 0.14, 10.27], [3.22, 9.23, 0.74], [0.06, 9.34, 10.12], [1.87, 3.47, 10.44], [8.61, 8.47, 8.41], [4.76, 6.77, 1.81], [1.24, 6.76, 10.05], [4.59, 2.08, 7.26], [7.38, 2.62, 1.11], [5.68, 6.6, 4.66], [10.73, 1.68, 9.33], [10.63, 7.15, 7.62], [5.43, 0.31, 0.64], [3.14, 6.41, 6.82], [0.02, 8.23, 4.95], [9.19, 4.4, 3.44], [5.25, 1.23, 3.66], [9.55, 6.77, 0.04], [7.28, 1.82, 6.09], [5.19, 2.76, 10.14], [0.37, 2.89, 3.38], [6.3, 5.23, 10.74], [3.17, 9.02, 5.59], [2.69, 6.35, 3.88], [8.17, 9.75, 5.27], [6.35, 4.31, 3.82], [8.13, 6.74, 2.79], [5.66, 7.68, 6.99], [0.53, 5.07, 5.76], [7.67, 2.73, 8.86], [8.4, 1.69, 3.59], [0.67, 8.1, 2.22], [5.47, 10.31, 5.89], [8.04, 7.27, 5.76], [8.29, 5.62, 8.51], [9.94, 3.88, 0.52], [6.04, 4.81, 7.12], [10.56, 0.12, 4.1], [8.82, 4.64, 5.99], [6.71, 8.11, 10.75], [2.79, 1.77, 4.59], [2.48, 10.2, 3.34], [10.64, 4.31, 8.55], [8.84, 9.23, 1.99], [9.95, 10.52, 7.0], [6.08, 9.05, 3.25]], "Zn": [[3.82, 10.67, 4.75], [5.77, 4.68, 9.0], [7.56, 3.56, 7.09], [9.34, 3.24, 9.6], [0.57, 4.96, 10.4], [7.33, 9.42, 9.47], [1.52, 8.4, 0.48], [7.3, 6.98, 7.69], [5.89, 10.73, 2.45], [0.43, 2.62, 7.66], [2.68, 6.37, 8.8], [7.16, 8.18, 1.87], [9.95, 9.19, 3.5], [9.8, 7.21, 1.87], [10.05, 10.74, 8.9], [7.85, 6.19, 10.41], [9.77, 10.3, 0.77], [3.88, 2.3, 2.85], [3.79, 8.51, 7.26], [6.68, 2.43, 4.14]], "Zr": [[6.41, 8.68, 5.18], [9.09, 0.85, 5.36], [6.84, 1.39, 10.17], [7.76, 5.63, 4.37], [9.39, 2.85, 2.13], [1.3, 1.03, 3.21], [4.52, 5.55, 3.25], [9.59, 8.59, 6.46], [3.35, 2.94, 9.11]]}}, "density": {"method": "The volume that VASP's r²SCAN+rVV10 gave after the learned potential's quench.", "known_error": "It was 4% from the measured density (root mean square) in 45 oxide glasses and dense films.", "g_per_cm3": 5.21}, "thermal_conductivity": {"method": "Calculated by the harmonic theory of Allen and Feldman, in r²SCAN+rVV10 without spin, by our plane-wave PAW DFT code. That relaxed the cell's atoms again at its volume, to 0.003 eV/Å, and found its force constants by perturbation theory, at 500 eV and Γ. They were interpolated to 4×4×4 wavevectors, with the long-ranged forces of the Born charges. A mode's diffusivity sums its couplings to the others by the heat flux, and we gave that sum's delta function a Gaussian's standard deviation of 1 meV, which is four spacings of the lower half of the modes. The modes have Bose–Einstein statistics, and the structure is frozen at every temperature. Anharmonicity, the long free paths of sound waves, any electrons' heat and a film's interfaces are left out.", "known_error": "It usually reads low, and it failed its check on films. For about 55 bulk oxide glasses at room temperature, it gave a median 0.8 of the measured value, and 0.65 to 1.1 for eight in ten. About a quarter of those were measured as diffusivities, which we multiplied by our own heat capacities. For 19 oxide and nitride films the median was 0.8 too, but that range was 0.5 to 1.6, and it predicted the changes between one laboratory's films no better than assuming none. In–Zn and In–Ga–Zn oxides read 0.45 to 0.75, and no oxide of Hf or Zr could be checked. Other temperatures are nearly unchecked, and the cold values can be much lower still, as Si₃N₄'s was at 100 K.", "at_300_k_w_per_m_k": 0.788, "along_x_y_and_z_at_300_k_w_per_m_k": [0.778, 0.779, 0.805], "by_temperature_w_per_m_k": {"100 K": 0.454, "150 K": 0.59, "200 K": 0.681, "250 K": 0.744, "300 K": 0.788, "400 K": 0.842, "500 K": 0.871, "600 K": 0.889}}, "dielectric_response": {"method": "Perturbation theory in r²SCAN+rVV10 by our DFT code, on a shifted 2×2×2 mesh, with the ions' part from the harmonic modes at Γ. One soft mode can dominate that part in a cell.", "known_error": "These weren't themselves checked against measurements. In 356 oxide cells both constants were a median 2% above those of a method in VASP, whose static constant erred by about 25% against measured oxides. That one was 1.6 to 1.8 times too high for five of nine films with much La or Zr, and only 0.4 to 0.6 of the four highest measured constants, those of Nb₂O₅, SrTa₂O₆, LaLuO₃ and a bismuth borate.", "electronic_dielectric_constant": 3.91, "static_dielectric_constant": 15.6, "mean_born_charges_e": {"Ga": 2.92, "In": 3.29, "O": -2.18, "Zn": 2.08, "Zr": 4.93}}, "run_times": ["r²SCAN+rVV10 relaxation, perturbation theory with a field and Allen–Feldman sums in our DFT code (97 atoms): 550 s on 16 vCPUs (AMD EPYC)."]}